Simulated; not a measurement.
{"formula": "NaBr", "space_group": "Fm-3m", "property": "the electronic and static permittivities, Born charges and optical vibrations at Γ", "method": {"name": "the dielectric response, starting from the crystal as relaxed in r²SCAN+D4", "program": "our DFT code", "run_in": "r²SCAN+D4", "as_run": ["Our DFT code calculated the response to a field by perturbation theory in r²SCAN, and the vibrations at Γ from displacements in r²SCAN+D4, for the relaxed crystal."], "by_quantity": ["birefringence: r²SCAN, of the electrons alone, at long wavelengths; in size", "electronic permittivity: r²SCAN", "refractive index: r²SCAN, of the electrons alone, at long wavelengths"], "in_general": "Perturbation theory gives the electronic permittivity and, except in most magnets, the Born charges. Where it can't take the ground state's functional, another stands in. Harmonic vibrations give the ions' part. Against measurements, r²SCAN's electronic permittivity was typically 5% off (HSE06's 2%), at worst 31% high or 66% low, and the top frequency 3%. Across 120 crystals, r²SCAN's static permittivity was typically 4% off below 20, and 21% above. Our DFT code gives the electrons' response and force constants. A repeat uses VASP. Our own scripts take slopes where runs give only forces or Berry phases, impose symmetry and sum rules, find the modes, and apply Gonze and Lee's formulas."}, "notes": ["Our DFT code calculated the response to a field by perturbation theory in r²SCAN, and the vibrations at Γ from displacements in r²SCAN+D4, for the relaxed crystal."], "values": {"electronic_permittivity": "2.73 (in r²SCAN)", "static_permittivity": 5.9, "refractive_index": "1.653 (in r²SCAN)", "birefringence": "0 (in r²SCAN)", "lowest_optical_vibration_at_Γ_in_cm⁻¹": 143, "highest_vibration_at_Γ_without_the_longitudinal_shift_in_cm⁻¹": 143, "highest_vibration_at_Γ_with_the_longitudinal_shift_in_cm⁻¹": 210}, "structure": {"cell": {"a": 5.924}, "sites": [["Na", "4a", 0, 0, 0], ["Br", "4b", 0.5, 0.5, 0.5]], "relaxed_in": "r²SCAN+D4", "starting_structure": "a measured one from the Crystallography Open Database"}, "notes_on_the_results": {"notes": ["Electronic permittivity ε∞, with the ions held: 2.73. Well below the gap and above the vibrations, the mean gives a refractive index of 1.653.", "Born charges in e, as means over directions: Na +1.11, Br −1.11.", "Static permittivity, with the ions free and the cell held: 5.89. The ions' part comes from the vibration at 143 cm⁻¹, whose kinetic energy is 78% Na and 22% Br.", "Optical vibrations at Γ, without the longitudinal shift, in cm⁻¹: 143* (×3). Those marked * are infrared-active. With the field that a long polar wave brings, the highest frequency in any direction is 210 cm⁻¹."]}, "run_times": {"this_calculation": ["Our DFT code, r²SCAN+D4 finite-difference Γ-point phonons with their ground state (2 atoms, 6×6×6 k-mesh): 7 s on 4 vCPUs (Intel Xeon).", "Our DFT code, r²SCAN DFPT permittivity and Born charges with their ground state (2 atoms, 6×6×6 k-mesh, 6×6×6 k-mesh for the field's response in a reduced basis): 12 s on 4 vCPUs (Intel Xeon).", "Together these used 76 vCPU-seconds."]}}